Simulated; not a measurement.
{"formula": "GdMgZn2", "space_group": "Fm-3m", "property": "Mössbauer parameters", "of": {"nucleus": "155Gd"}, "method": {"name": "r²SCAN", "program": "dft", "known_error": "In our tests its isomer shifts missed 17 measured ones by 0.02 mm/s on average, of a range of 0.7."}, "notes": ["The parameters are for atoms at rest. Velocities are for the γ ray of 86.5 keV. The coupling is eQVzz, for the ground level's tabulated quadrupole moment Q of +1270 mb (Stone, IAEA, INDC(NDS)-0833, 2021).", "The isomer shift is against a source in SmPd₃, from the density at the nucleus by a straight line that is fitted to the measured shifts of 17 sites. Thirteen of those sites are in closely related silicides, and none is in an oxide. In our tests on three metals, Vzz was 0.4 to 1.6 times the measured one.", "Spin–orbit coupling is left out, which can move the gradients at and beside Gd. In our tests it moved some heavy elements' by next to nothing, and Bi's in Bi₂Se₃ by over half.", "The gradients are those of the magnetic state, whose order, uneven filling of the orbitals or slight distortion can give a site a gradient or an asymmetry that the structure's symmetry forbids.", "The remaining notes are on the crystal's structure and ground state.", "r²SCAN can choose the wrong magnetic order in a metal."], "caution": "The crystal's structure or ground state is in some doubt; see the notes after the results.", "structure": {"cell": {"a": 6.826}, "sites": [["Gd", "4a", 0, 0, 0], ["Mg", "4b", 0.5, 0.5, 0.5], ["Zn", "8c", 0.25, 0.25, 0.25]], "relaxed_in": "r²SCAN", "starting_structure": "a calculated one from the Materials Project"}, "values": {"sites": {"Gd": {"isomer_shift_mm_per_s": 0.44, "quadrupole_coupling_mm_per_s": -0.29, "Vzz_1e21_V_per_m2": -0.65, "asymmetry": 0, "Vzz_axis": "along ⟨111⟩ (towards a neighbouring Zn)"}}}, "ground_state": {"method": "r²SCAN", "program": "dft", "energy_above_hull_meV_per_atom": 0, "magnetic_order": "antiferromagnetic"}, "notes_on_the_results": {"notes": ["No hyperfine field is given, since in our tests at Eu and Gd its contact part was 3 to 8 times the whole measured field.", "The structure's symmetry would allow no gradient at Gd, but the magnetic order, or a distortion too slight to be shown, breaks that symmetry.", "The remaining notes are on the crystal's structure and ground state.", "In its magnetic order, a distortion strains the crystal by up to 0.3% and shifts atoms by up to 0.01 Å, which is averaged out in the structure that is given."]}, "run_times": {"this_property": ["r²SCAN single point with electric field gradients, 2 runs (8 atoms, spin-polarised): 24 s (1,323 k-points) and 37 s (2,916 k-points) on 16 vCPUs (Intel Xeon)."]}}